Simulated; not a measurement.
{"formula": "AgZn2GaTe4", "space_group": "I-42m", "property": "Pockels effect", "method": {"name": "r²SCAN perturbation theory for χ⁽²⁾, the Raman tensors and the Born charges, and r²SCAN+rVV10 finite displacements for the vibrations at Γ, in a clamped cell at 0 K and at low optical frequency", "program": "The DFT code, with our own scripts for combining those by Veithen, Gonze and Ghosez's formula", "known_error": "In our tests on three crystals whose gaps in r²SCAN are under 1.5 eV, CdSe's r was 0.9 times the measured one, GaAs's 1.4 times, and CuCl's had the wrong sign."}, "notes": ["r is in Voigt's notation, with x, y and z along a, b and c. Symmetry gives the entries that aren't listed, and all change sign in the inverted crystal.", "Each largest value is over all polarisations of the light and directions of the field. The field's sense, which isn't given, is the one that makes r positive, and its parts' signs follow that.", "A field E changes the refractive index n by −n³rE/2.", "The values leave out spin–orbit coupling.", "The remaining notes are on the crystal's structure and ground state.", "r²SCAN+rVV10 puts Cu's and Ag's filled d levels too high, so such a compound's gap is typically 0.6 to 1.1 eV too narrow, and can close.", "With spin–orbit coupling a gap in r²SCAN+rVV10 is usually too narrow, so it needn't be nearer the real one than the gap without."], "values": {"largest_r_pm_per_V": 5.96, "largest_n3r_pm_per_V": 155, "largest_n3r_over_the_permittivity_along_the_field_pm_per_V": 14.0, "of_the_largest_r": {"light_polarised": "at θ = 54° from z and φ = 45° from x", "field": "at θ = 56° from z and φ = 45° from x", "electrons_part_pm_per_V": 5.77, "ions_part_pm_per_V": 0.19, "clamped_permittivity_along_the_field": 11.1, "vibrations_that_give_most": [{"frequency_cm-1": 177, "part_pm_per_V": 0.17, "kinetic_energy": "58% on Zn and 42% on Te"}, {"frequency_cm-1": 140, "part_pm_per_V": 0.16, "kinetic_energy": "53% on Te and 37% on Ag"}, {"frequency_cm-1": 130, "part_pm_per_V": 0.12, "kinetic_energy": "49% on Ag, 32% on Te and 17% on Zn"}]}, "r_pm_per_V": {"r41": 5.19, "r63": 5.09}, "electrons_parts_pm_per_V": {"r41": 5.0, "r63": 5.0}, "ions_parts_pm_per_V": {"r41": 0.2, "r63": 0.09}, "refractive_indices_for_light_polarised": {"across c": 2.963, "along c": 2.964}}, "structure": {"cell": {"a": 6.201, "c": 12.104}, "sites": [["Ag", "2a", 0, 0, 0], ["Zn", "4d", 0, 0.5, 0.25], ["Ga", "2b", 0, 0, 0.5], ["Te", "8i", 0.2411, 0.2411, 0.3717]], "relaxed_in": "r²SCAN+rVV10", "starting_structure": "a guess, made by putting other elements into a structure that a learned potential had relaxed, and scaling its cell"}, "ground_state": {"method": "r²SCAN+rVV10", "program": "dft", "energy_above_hull_meV_per_atom": 5, "magnetic_order": "none"}, "notes_on_the_results": {"notes": ["The electrons' response keeps r²SCAN's own gap, which is about 1.3 eV on its k-mesh, though a mesh can miss the band edges. The cell is clamped, as above its acoustic resonances, so the part that a piezoelectric strain adds is left out.", "The product n³r is largest for about the same light and field as r.", "The ratio of n³r to the clamped permittivity along the field is largest for about the same light and field as r."]}, "run_times": {"this_property": ["r²SCAN DFPT Raman tensors and χ⁽²⁾ with their ground state (8 atoms, 4×4×4 k-mesh, 9×9×9 k-mesh for the density and further k-points of its own for the field's response): 8.2 min on 16 vCPUs (AMD EPYC).", "r²SCAN+rVV10 finite-difference Γ-point phonons with their ground state (8 atoms, 5×5×5 k-mesh): 62 s on 16 vCPUs (AMD EPYC).", "r²SCAN DFPT permittivity and Born charges with their ground state (8 atoms, 5×5×5 k-mesh, further k-points of its own for the field's response): 54 s on 16 vCPUs (AMD EPYC).", "Together these used 2.7 vCPU-hours."]}}